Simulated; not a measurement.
{"formula": "GaIrO4", "space_group": "P2_1/c", "property": "plasma frequency and Fermi velocity", "method": {"name": "r²SCAN", "program": "The DFT code and BoltzTraP2 26.3.1", "known_error": "In our tests on 28 metals, its plasma frequencies missed the measured ones by 13% in the median and were mostly too high, most of all in the magnets Fe and FeSn, at 1.7 and 2.6 times the measured."}, "notes": ["BoltzTraP2 interpolated the bands from 4774 irreducible k-points. The sums over the Fermi surface are at 300 K, without spin–orbit coupling. The plasma frequency is Drude's, unscreened. All electrons are taken to have one mean free path λ, which isn't calculated. Correlations that make electrons heavier are left out.", "These are the figures of the magnetic order that is given, and can change much with that order.", "The remaining notes are on the crystal's structure and ground state.", "Without a U, r²SCAN can turn an insulating oxide or halide with moments into a metal.", "The magnetic orders were compared without spin–orbit coupling, which is strong on Ir, and can change which is lowest.", "r²SCAN can give a metal moments that are too large, or that the real one lacks, and can choose the wrong order."], "caution": "Some of these results are doubtful; see the notes after them.", "structure": {"cell": {"a": 5.48, "b": 4.499, "c": 5.418, "beta": 111.61}, "sites": [["Ga", "2a", 0, 0, 0], ["Ir", "2d", 0.5, 0, 0.5], ["O", "4e", 0.1542, 0.1889, 0.346], ["O", "4e", 0.3511, 0.6998, 0.6557]], "relaxed_in": "r²SCAN", "starting_structure": "a calculated one from the Open Quantum Materials Database"}, "values": {"plasma_frequency_eV": 0.76, "rms_fermi_velocity_1e5_m_per_s": 1.79, "resistivity_times_mean_free_path_1e-16_ohm_m2": 172, "lowest_plasma_frequency_eV": 0.38, "highest_plasma_frequency_eV": 1.02, "resistivity_times_mean_free_path_along_best_axis_1e-16_ohm_m2": 111, "resistivity_times_mean_free_path_along_worst_axis_1e-16_ohm_m2": 438}, "ground_state": {"method": "r²SCAN", "program": "dft", "energy_above_hull_meV_per_atom": 0, "magnetic_order": "antiferromagnetic"}, "notes_on_the_results": {"notes": ["The plasma frequency is 1.02 eV along b, 0.76 at 2° from c and 0.38 at 2° from the normal to the bc plane, with a root mean square of 0.76.", "The resistivity times λ is 111 × 10⁻¹⁶ Ω m² along b, 163 along c and 438 normal to the bc plane, with a harmonic mean of 172.", "In this method it has few carriers, whose number rests on a slight overlap of the bands, so these figures are only rough.", "The remaining notes are on the crystal's structure and ground state.", "Spin–orbit coupling takes the ground state's density of states at the Fermi level from 0.09 to 0.14 per eV per atom.", "By the formula's charges, its Ir has four 5d electrons, and in an octahedron spin–orbit coupling usually leaves such an ion with no moment (J = 0). So the real crystal may well have no moments on Ir, and no order of them. In our tests K₂OsBr₆ and Ba₂YIrO₆ kept their moments even with the coupling, though both are really non-magnetic (Warzanowski et al., doi:10.1103/PhysRevB.108.125120, 2023; and Hammerath et al., arXiv:1707.06027, 2017)."]}, "run_times": {"this_property": ["r²SCAN single point with band energies, 21 runs (24 atoms, 360 k-points, spin-polarised): from 40 s (bands at 95 k-points) to 80 s (bands at 531 k-points) on 16 vCPUs (AMD EPYC), summing to 22 min.", "BoltzTraP2, band interpolation and Boltzmann transport, 4 runs (24 atoms, 14 bands): from 4 s (95 irreducible k-points) to 15 s (1,719 irreducible k-points) on 4 vCPUs (AMD EPYC), summing to 29 s.", "BoltzTraP2, band interpolation and Boltzmann transport (24 atoms, 14 bands, 4,774 irreducible k-points): 71 s on 32 vCPUs (AMD EPYC).", "Together these used 6.4 vCPU-hours."]}}